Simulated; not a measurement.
{"formula": "Co5PdS8", "space_group": "F-43m", "property": "optical response and colour of a metal", "method": {"name": "r²SCAN", "program": "dft", "known_error": "In our tests on 21 metals, its reflectance near 633 nm missed the measured one by 4 percentage points in the median, but by 19 to 28 in copper, TiN and AuAl₂, and in an earlier test by 38 in VN."}, "notes": ["The spectrum is that of independent particles, without local fields or spin–orbit coupling. The free electrons' damping isn't calculated, but taken as 0.1 eV. The transitions between bands are smeared by 0.1 eV, and their lifetimes, which would smooth peaks and dips, are left out.", "A reflectance is a flat surface's at normal incidence, and the colour is that of its mirror reflection in daylight. They and ε are means over polarisations. The film is free-standing and has that mean ε, and the sunlight is AM1.5G. The sphere is far smaller than the wavelength, and a value for a range is a mean over photon energy. The dip is the lowest clear local minimum from 390 to 750 nm, and its place is only rough.", "These are the figures of the magnetic order that is given, and can change much with that order. The plasma energy and colour can be far off if the moments are false.", "The lowest plasmon is taken as the first energy at which ε₁ rises through zero with an ε₂ under 2, or under 5 if that zero is sharp. The strongest peak of energy loss can lie far higher. Over 8 eV ε₁ often grazes zero, so the plasmon can be many eV wide, and another zero could have counted. Its energy hasn't been tested against measurement.", "The remaining notes are on the crystal's structure and ground state.", "Without a U, r²SCAN can turn an insulating sulfide or selenide with moments into a metal, as r²SCAN did GaV₄S₈ in our tests, though most such metals had no gap in HSE06 either.", "r²SCAN can give a metal moments that are too large, or that the real one lacks, and can choose the wrong order."], "structure": {"cell": {"a": 9.485}, "sites": [["Co", "4a", 0, 0, 0], ["Co", "16e", 0.6246, 0.6246, 0.6246], ["Pd", "4c", 0.25, 0.25, 0.25], ["S", "16e", 0.3906, 0.3906, 0.3906], ["S", "16e", 0.8641, 0.8641, 0.8641]], "relaxed_in": "r²SCAN", "starting_structure": "a calculated one from the Alexandria database"}, "values": {"unscreened_plasma_energy_of_free_electrons_eV": 1.42, "lowest_plasmon_eV": 22.13, "interband_onset_eV": null, "reflectance_percent": {"450 nm": 41, "550 nm": 44, "633 nm": 44, "650 nm": 44}, "permittivity_at_633_nm": {"ε1": 6.2, "ε2": 15}, "dip_in_reflectance": {"wavelength_nm": 390, "reflectance_percent": 38}, "interband_ε2": {"0.5 eV": 32, "0.75 eV": 53, "1 eV": 21, "1.25 eV": 13, "1.5 eV": 12, "2 eV": 15, "3 eV": 10, "5 eV": 4.1}, "colour_CIELAB": {"L*": 72, "a*": -1, "b*": 2, "C*": 3}, "sunlight_absorbed_by_an_opaque_piece_percent": 54, "daylight_through_a_10_nm_film_percent": 31, "absorption_of_a_small_sphere_in_water_um2_per_um3": {"400 to 700 nm": 16, "700 to 1350 nm": 7.0}, "mean_interband_ε2_from_800_to_2500_nm": 25}, "ground_state": {"method": "r²SCAN", "program": "dft", "energy_above_hull_meV_per_atom": 27, "magnetic_order": "ferromagnetic"}, "notes_on_the_results": {"notes": ["The mean ε₁ first rises through zero at 1.16 eV, but with an ε₂ of 14 that is too damped to count as a plasmon. The lowest zero that is sharp, or has little loss, is the plasmon at 22.13 eV.", "Up to 8 eV, the mean ε₂ of the transitions between bands has local peaks of 53 at 0.7 eV and 15 at 1.8 eV. It is already over 1 at 0.3 eV, the lowest energy that is looked at, so no onset is given. A clear window, in which it stays under 1 just above the plasmon, is looked for only where the plasmon lies under 5 eV.", "Between 0.5 and 5 eV, a small sphere of it in water absorbs with its most prominent peak at 4.88 eV, where its cross-section for each volume is 98 μm² per μm³ and ε is −1.5 + 4.4i. The sphere's plasmon needs ε₁ near −3.5 and a small ε₂."]}, "run_times": {"this_property": ["r²SCAN single point with independent-particle optics (14 atoms, 8×8×8 k-mesh, 173 bands, k·p interpolation between the k-points, spin-polarised): 56 s on 16 vCPUs (AMD EPYC)."]}}